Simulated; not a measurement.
{"formula": "C18H24CuN6O6", "space_group": "P-1", "property": "relaxed structure and formation energy", "method": {"name": "r²SCAN+rVV10", "program": "dft", "known_error": "On molecular and organic crystals with hydrogen in our tests, none with a Hubbard U, it put 14 formation energies 0.1 eV per atom below their measured enthalpies, and made volumes 5% too small, on average. Its competing phases and elements may have used any of our builds. Put on one zero, their energies agreed within 0.13 meV per atom in nine of ten, but about one magnetic run in fifty ended in another state."}, "notes": ["The hull is built from a list of measured and predicted phases of these elements, in the same method. Most of those were relaxed by a learned potential and then loosely by DFT, which in a few left the potential's cell as it was.", "In our tests the cohesive energies of 22 transition metals missed by 0.4 eV per atom on average, and a compound carries its elements' errors in proportion.", "The formation energy leaves out zero-point energy, which matters with so much hydrogen, and in our tests those of compounds rich in N–H bonds lay 0.06 to 0.19 eV per atom below their measured enthalpies.", "The cohesive energy is relative to free atoms, and not to free molecules.", "An organic compound can lie far above the hull and still keep, since its bonds change only over high barriers.", "The groups are judged by their atoms' distances, and leave out bonds to metals.", "A label such as N1 counts that element's sites, in the structure's order.", "The formation energy is relative to N₂ molecules, H₂ molecules, fcc Cu, graphite and O₂ molecules.", "Our list of phases has no other structure of this formula, so none was compared.", "Without a U, the gap in r²SCAN+rVV10 of a compound with moments on an open d shell can be several times too narrow.", "r²SCAN+rVV10 can choose the wrong magnetic order, or give one to a crystal that really has none."], "caution": "Some of these results are doubtful; see the notes after them.", "values": {"formation_energy_eV_per_atom": -0.33, "energy_above_hull_meV_per_atom": 147, "cohesive_energy_eV_per_atom": 4.78, "band_gap_eV": 1.69, "gap_is_direct": false, "least_direct_gap_eV": 2.09, "density_g_per_cm3": 1.67, "volume_Å3_per_atom": 8.74, "magnetic_order": "ferromagnetic", "kind_of_order_is_decided_in_this_method": false, "net_moment_μB_per_formula_unit": 1.0, "covalent_groups_of_non_metals_per_formula_unit": {"C4H4NO2": 2, "C5H6N2": 2, "H2O": 2}, "dimensions_of_bonding": 0, "is_polar": false, "nearest_neighbours_Å": {"H–O": 0.98, "N–H": 1.01, "H–C": 1.08, "C–O": 1.23, "N–C": 1.34, "N–Cu": 1.97}, "neighbours": {"N1 and N2": "2 C at 1.35 to 1.37 Å (111 to 118° apart) and 1 Cu at 1.97 to 2.00 Å", "N3": "2 H at 1.01 and 1.02 Å (121° apart) and 1 C at 1.34 Å", "H1, H2, H3, H4, H5, H6, H10 and H11": "1 C at 1.08 to 1.09 Å", "H7": "1 O at 0.98 Å, facing 1 O at 1.73 Å (O–H···O 173°)", "H8": "1 O at 0.98 Å, facing 1 O at 1.78 Å (O–H···O 173°)", "H9 and H12": "1 N at 1.01 to 1.02 Å, facing 1 O at 1.88 to 1.99 Å (N–H···O 161 to 170°)", "Cu": "4 N (2 at 1.97 and 2 at 2.00 Å) [CuN₄ square]", "C1 and C4": "1 O at 1.23 to 1.24 Å, 1 N at 1.36 to 1.37 Å and 1 C at 1.51 Å", "C2 and C5": "2 H at 1.09 Å (107° apart) and 2 C at 1.51 to 1.52 Å (C–C–C 104°)", "C3 and C7": "1 H at 1.08 to 1.09 Å, 1 N at 1.35 Å and 1 C at 1.37 Å (N–C–C 123°)", "C6 and C9": "1 H at 1.08 Å and 2 C at 1.37 to 1.41 Å (C–C–C 120°)", "C8": "1 N at 1.34 Å and 2 C at 1.41 Å", "O1 and O2": "1 C at 1.23 to 1.24 Å", "O3": "2 H at 0.98 Å (107° apart)"}, "lowest_mixture_of_other_formulas": [{"formula": "NH3·H2O", "space_group": "Pbca", "share_of_atoms": 0.382, "formation_energy_eV_per_atom": -0.675}, {"formula": "NH4CH2O2N", "space_group": "Ibam", "share_of_atoms": 0.3, "formation_energy_eV_per_atom": -0.731, "structure_is_from": "the Materials Project"}, {"formula": "C", "share_of_atoms": 0.3}, {"formula": "Cu", "share_of_atoms": 0.018}], "energy_above_that_mixture_meV_per_atom": 147}, "structure": {"cell": {"a": 7.637, "b": 8.604, "c": 8.83, "alpha": 65.05, "beta": 87.06, "gamma": 67.25}, "sites": [["N", "2i", 0.0576, 0.1393, 0.1049], ["N", "2i", 0.1872, 0.7584, 0.1772], ["N", "2i", 0.439, 0.7805, 0.4979], ["H", "2i", -0.0031, 0.7291, 0.3511], ["H", "2i", 0.0538, 0.6127, 0.7058], ["H", "2i", 0.1409, 0.1811, 0.4243], ["H", "2i", 0.1604, 0.4662, 0.0946], ["H", "2i", 0.2134, 0.4115, 0.5558], ["H", "2i", 0.3468, 0.2467, 0.2117], ["H", "2i", 0.3206, 0.1075, 0.8221], ["H", "2i", 0.2796, 0.9931, 0.7395], ["H", "2i", 0.3124, 0.8395, 0.5349], ["H", "2i", 0.405, 0.7643, 0.0271], ["H", "2i", 0.3644, 0.5505, 0.7859], ["H", "2i", 0.4882, 0.8598, 0.3982], ["Cu", "1a", 0, 0, 0], ["C", "2i", 0.0089, 0.8487, 0.7531], ["C", "2i", 0.0667, 0.265, 0.2955], ["C", "2i", 0.1388, 0.6602, 0.3247], ["C", "2i", 0.1675, 0.2401, 0.0434], ["C", "2i", 0.1947, 0.3164, 0.1621], ["C", "2i", 0.2589, 0.4834, 0.4379], ["C", "2i", 0.3657, 0.6803, 0.1436], ["C", "2i", 0.4425, 0.3958, 0.3999], ["C", "2i", 0.4947, 0.5041, 0.2489], ["O", "2i", 0.1202, 0.9182, 0.677], ["O", "2i", 0.2345, 0.2647, 0.9097], ["O", "2i", 0.379, 0.026, 0.7663]], "relaxed_in": "r²SCAN+rVV10", "before_relaxation": {"source": "a measured one from the Crystallography Open Database", "space_group": "P-1", "cell": {"a": 7.945, "b": 8.729, "c": 9.161, "alpha": 65.04, "beta": 86.86, "gamma": 67.59}, "sites": [["N", "2i", 0.0485, 0.1353, 0.1076], ["N", "2i", 0.1873, 0.763, 0.1653], ["N", "2i", 0.4463, 0.7599, 0.5212], ["H", "2i", 0.0285, 0.7139, 0.3356], ["H", "2i", 0.0433, 0.6257, 0.7186], ["H", "2i", 0.1156, 0.1888, 0.3987], ["H", "2i", 0.1545, 0.4329, 0.1114], ["H", "2i", 0.2244, 0.4319, 0.5138], ["H", "2i", 0.3107, 0.242, 0.2239], ["H", "2i", 0.325, 0.107, 0.795], ["H", "2i", 0.337, 0.995, 0.736], ["H", "2i", 0.3398, 0.8071, 0.5475], ["H", "2i", 0.3919, 0.7542, 0.0355], ["H", "2i", 0.4022, 0.5272, 0.7959], ["H", "2i", 0.4782, 0.8221, 0.4316], ["Cu", "1a", 0, 0, 0], ["C", "2i", 0.0229, 0.8453, 0.7613], ["C", "2i", 0.0534, 0.2613, 0.2885], ["C", "2i", 0.1447, 0.6636, 0.3084], ["C", "2i", 0.1661, 0.2235, 0.0562], ["C", "2i", 0.1862, 0.3016, 0.1694], ["C", "2i", 0.2613, 0.4937, 0.4159], ["C", "2i", 0.3571, 0.6874, 0.1324], ["C", "2i", 0.4368, 0.4115, 0.3795], ["C", "2i", 0.4815, 0.518, 0.2333], ["O", "2i", 0.1355, 0.9087, 0.6923], ["O", "2i", 0.243, 0.2366, 0.9359], ["O", "2i", 0.3782, 0.0535, 0.7436]]}}, "measured": ["The calculation began from the structure of COD 2208396 (Akitsu and Einaga, Acta Crystallographica E, 2006, doi:10.1107/S1600536806006209)."], "notes_on_the_results": {"notes": ["DFT reaches this structure both by itself and after a learned potential has taken the relaxation's first steps. No distortion of lower symmetry was looked for, except any that an order of spins or orbitals brings, so the crystal may be unstable against one.", "Another state ties with parallel spins, which are shown by convention.", "Its volume ends 9% smaller than in the measured structure from which it began. The calculation leaves out thermal and zero-point expansion.", "The strongest bonds, judged by their lengths, form separate CuC₁₈O₄N₆H₂₀ and H₂O groups, and the shortest contact between those is H–O at 1.73 Å. Between atoms other than H it is O–O at 2.71 Å.", "The magnetic order is undecided, since the lowest states are too close to rank with confidence. The spins lie 7.6 Å or more apart and hardly couple, so they would be paramagnetic at all but the lowest temperatures.", "The band gap runs from the top of the valence bands at the zone-boundary point k = (0, 0, 0.5) in the majority spin to the bottom of the conduction bands at the zone-boundary point k = (0.5, 0.5, 0.5) in the other. The least direct gap within one spin lies at a point near k = (0.49, 0.2, 0.22). Here k is in the reciprocal axes of the conventional cell."]}, "run_times": {"relaxation_and_ground_state": ["The learned potential PET-MAD, first guess at the structure, which DFT may not use (55 atoms): 45 s on 4 vCPUs (AMD EPYC).", "r²SCAN+rVV10 single point, 17 runs: from 7 s (55 atoms, 18 k-points, spin-polarised, light settings) to 18 s (55 atoms, 3×3×3 k-mesh, spin-polarised) on 16 vCPUs (AMD EPYC), summing to 3.6 min.", "r²SCAN+rVV10 relaxation, 4 runs (spin-polarised): from 30 s (55 atoms, 80 k-points, 2 steps) to 65 s (55 atoms, 3×3×3 k-mesh, 12 steps) on 16 vCPUs (AMD EPYC), summing to 3.1 min.", "r²SCAN+rVV10 single point with band energies, 3 runs (55 atoms, 80 k-points, spin-polarised): from 36 s (bands at 15 k-points) to 60 s (bands at 109 k-points) on 16 vCPUs (AMD EPYC), summing to 2.4 min.", "Together these used 2.5 vCPU-hours."]}}